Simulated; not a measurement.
{"fragment": "W(OH)F4", "formula": "WHOF4", "face": "W(110)", "about": "Part of a network of reactions for the thermal atomic layer deposition of W on itself. The slab was cut from the crystal at rev-vdW-DF2's lattice (a = 3.172 Å), and is 6.7 Å thick, with its lowest 50% of atoms held. In rev-vdW-DF2's tests of this slab with Cl, CO and an adatom, a finer k-mesh than the energies' moved an energy of adsorption by up to 0.04 eV (2.1%), a wider cell (where the site was the same) by 0.010 eV (0.5%), and more held layers by 0.02 eV (0.8%), where the percentages are of those energies' mean size.", "method": "Plane-wave PAW DFT. rev-vdW-DF2 made the structures and vibrations, from starts that learned potentials proposed, and r²SCAN+rVV10, optB88-vdW and RPBE are single points on those structures. optB88-vdW is close kin to rev-vdW-DF2, so their agreement shows little, and RPBE has no dispersion, so it binds large fragments too weakly. A star marks what is adsorbed. Each fragment is alone in its cell on a clean face, where a film that grows is crowded and rough. Energies are electronic, with no zero-point energy unless they say so. The slab is W64, with its lowest 32 atoms held, in a cell of 1.14 nm² by 25 Å, with a dipole correction. Its k-mesh is 3×3 for structures and 3×3 for energies, which are extrapolated from a Gaussian smearing of 0.2 eV. Each energy had a search for lower electronic states. rev-vdW-DF2's also tested for a magnet, and the other methods have spin only where it found one. Free molecules and solids were relaxed in rev-vdW-DF2 too, in cells and meshes of their own, and each method has one cutoff for them and the slab. Atoms count as bonded within 1.22 times the sum of their covalent radii plus 0.1 Å, and hollows of different stacking aren't told apart. Wavenumbers are with the slab held still, so by the reduced mass the stretch of a bond to one of its atoms is too low, by up to about half where that atom is much the lighter.", "search": "The learned potential PET-MAD relaxed 112 starts, which were made by docking it at random sites. It then tried 96 changes to the lowest. Another learned potential relaxed 144 more starts. DFT relaxed 4 of the proposed structures.", "known_errors": ["Against 9 binding energies of H, O and small molecules on Ru, Rh and Ir, derived from measurements, the mean absolute error was 0.33 eV (29% of the mean size) in rev-vdW-DF2, 0.49 (43%) in r²SCAN+rVV10, 0.33 (29%) in optB88-vdW and 0.29 (25%) in RPBE. In rev-vdW-DF2, all of them were too strong. RPBE's error is mostly that of NH₃ and two alkanes, which it binds too weakly or not at all. In rev-vdW-DF2, 7 differences between them of over 0.2 eV (0.61 on average) were 25% off, and 100% had the right sign. So rev-vdW-DF2 missed our pass mark (0.2 eV and 25%, with differences under 50% off and 85% right in sign). Trends between faces are barely tested. No measured case had a halogen, a precursor or a large ligand, or was on Mo or a compound.", "In all 26 whole reactions that were checked against tabulated enthalpies (of metal halides, carbonyls and RuO₄), all four methods put the way from the gaseous precursor to the film too far uphill, by a mean 1.6 to 1.9 eV a molecule (47% to 57% of the mean size). Their spread doesn't show this error, and how it's shared among the steps is unknown.", "A random 75 early fragments were searched again, about three times as hard and from another seed. In rev-vdW-DF2 that found a state over 0.1 eV lower (3% of a mean formation energy) in 6 of them, by at most 0.8 eV. The larger ones among them had had about 50 to 65 starts on PET-MAD, where later ones have 112."], "first_starts_that_became_something_else_on_PET-MAD": {"W(OH)F3* + F*": 41, "WF4* + OH*": 2}, "formation_energy_eV": {"reaction": "W(solid) + 4 HF(g) + H2O(g) → W(OH)F4* + 2.5 H2(g)", "rev-vdW-DF2": -4.86, "r²SCAN+rVV10": -5.49, "optB88-vdW": -5.28, "RPBE": -3.3, "range": "2.19 eV, 46% of their mean size (0.63 eV without RPBE)", "signs": "agree"}, "in_rev-vdW-DF2": {"bonded": "W to 4 W; F to 1 W (×3); O to 1 W", "bonds_to_the_slab_Å": {"W1–W(s)": [2.69, 2.69, 2.94, 2.96], "F2–W(s)": [2.23], "F3–W(s)": [2.23], "F4–W(s)": [2.18], "O6–W(s)": [2.12]}, "own_bonds_Å": {"W1–F2": 1.99, "W1–F3": 1.99, "W1–F4": 2.03, "W1–F5": 1.95, "W1–O6": 1.98, "O6–H7": 0.97}, "bader_charge_e": -1.29, "bader_charges_e": {"W1": 1.95, "F2": -0.67, "F3": -0.67, "F4": -0.68, "F5": -0.65, "O6": -1.16, "H7": 0.61}, "work_function_eV": {"clean": 5.02, "with_it": 5.41}, "d_band_centre_of_the_bonded_atoms_when_clean_eV": 0.0, "largest_move_of_a_slab_atom_Å": 0.15, "wavenumbers_cm-1": "62 73 85 128 143 147 152 170 196 217 276 286 309 384 460 492 497 550 572 803 3619", "poses_and_their_eV_above_it_on_the_structures_mesh": [["W to 4 W; F to 1 W (×3); O to 1 W", 0.0], ["W to 4 W; F to 1 W (×3); O to 2 W", 0.06], ["W to 4 W; F to 1 W (×3); O to 1 W", 0.08]], "structure_Å": "W1 0.00 0.00 2.11; F2 -1.20 -1.59 2.24; F3 1.09 1.66 2.24; F4 -1.65 1.16 2.29; F5 0.05 -0.04 4.06; O6 1.62 -1.13 2.26; H7 1.98 -1.47 3.10; W(s) -0.99 -1.39 0.03; W(s) -1.79 1.26 0.12; W(s) 1.78 -1.26 0.14; W(s) 0.98 1.40 0.03"}, "run_times": ["a search for a fragment's poses with the learned potential PET-MAD (71 atoms): 488 s on 16 vCPUs (AMD EPYC).", "relaxations with a learned potential, and not DFT (71 atoms): 17 s on one shared H100.", "rev-vdW-DF2 relaxation of a slab, 5 runs (64 to 71 atoms): 78 to 1,058 s each on 16 vCPUs (AMD EPYC, Intel Xeon).", "rev-vdW-DF2 single point on a slab, with a search for lower electronic states, 4 runs (64 to 71 atoms): 122 to 417 s each on 16 vCPUs (AMD EPYC, Intel Xeon).", "r²SCAN+rVV10 single point on a slab, with a search for lower electronic states, 2 runs (64 to 71 atoms): 151 to 330 s each on 16 vCPUs (AMD EPYC, Intel Xeon).", "optB88-vdW single point on a slab, with a search for lower electronic states, 2 runs (64 to 71 atoms): 45 to 72 s each on 16 vCPUs (AMD EPYC).", "RPBE single point on a slab, with a search for lower electronic states, 2 runs (64 to 71 atoms): 29 to 58 s each on 16 vCPUs (AMD EPYC).", "rev-vdW-DF2 force constants of an adsorbate by finite differences in the DFT code, 2 runs (71 atoms): 880 to 3,425 s each on 16 vCPUs (AMD EPYC, Intel Xeon)."]}